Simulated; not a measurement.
{"formula": "GdHg3", "space_group": "P6_3/mmc", "property": "electric field gradients and quadrupole couplings", "method": {"name": "r²SCAN", "program": "dft", "known_error": "These runs use the DFT code's usual PAW data, as the ground state did."}, "notes": ["The gradients are for atoms at rest. Vzz is the tensor's principal value of largest size. A coupling is the size of eQVzz/h, for the isotope's tabulated quadrupole moment Q (Stone, IAEA, INDC(NDS)-0833, 2021).", "Spin–orbit coupling is left out, which can move the gradients at and beside Gd and Hg. In our tests it moved some heavy elements' by next to nothing, and Bi's in Bi₂Se₃ by over half.", "The gradient at Gd is less sure than the known error says: in our tests on three metals, Gd's was 0.4 to 1.6 times the measured one.", "We haven't compared a gradient at Hg with measurement, so the known error doesn't cover it.", "The gradients are those of the magnetic state, whose order, uneven filling of the orbitals or slight distortion can give a site a gradient or an asymmetry that the structure's symmetry forbids. Where it makes a site's atoms differ, the largest is given. An NQR line leaves out the hyperfine field of that order, which would split it.", "The remaining notes are on the crystal's structure and ground state.", "r²SCAN can choose the wrong magnetic order in a metal."], "caution": "Some of these results are doubtful; see the notes after them.", "structure": {"cell": {"a": 6.653, "c": 4.973}, "sites": [["Gd", "2c", "1/3", "2/3", 0.25], ["Hg", "6h", 0.8355, 0.671, 0.25]], "relaxed_in": "r²SCAN", "starting_structure": "a calculated one from the Materials Project"}, "values": {"sites": {"Gd": {"Vzz_1e21_V_per_m2": 3.36, "asymmetry": 0.0, "isotope": "155Gd", "quadrupole_coupling_size_MHz": 103, "highest_NQR_line_MHz": 51.6}, "Hg": {"Vzz_1e21_V_per_m2": -12.9, "asymmetry": 0.97, "isotope": "201Hg", "quadrupole_coupling_size_MHz": 121, "highest_NQR_line_MHz": 69.2}}}, "ground_state": {"method": "r²SCAN", "program": "dft", "energy_above_hull_meV_per_atom": 0, "magnetic_order": "antiferromagnetic"}, "notes_on_the_results": {"notes": ["At Gd, a coarser mesh of k-points may change the gradient by up to a quarter, or by 0.04 × 10²¹ V/m² where it is small.", "Where the asymmetry is near 1, Vzz's sign and axis say little.", "The remaining notes are on the crystal's structure and ground state.", "Learned potentials relaxed some other structures of this formula and put them higher, and DFT didn't calculate them, so one may still be lower."]}, "run_times": {"this_property": ["r²SCAN single point with electric field gradients (8 atoms, 2,499 k-points, spin-polarised): 56 s on 16 vCPUs (Intel Xeon).", "r²SCAN single point with electric field gradients on a coarser k-mesh as a check (8 atoms, 1,300 k-points, spin-polarised): 2.3 min on 4 vCPUs (Intel Xeon).", "Together these used 24 vCPU-minutes."]}}